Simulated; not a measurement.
{"material": "AlN/In₀.₁₂₅Al₀.₈₇₅N on Al₀.₁₈₇₅Ga₀.₈₁₂₅N(0001)", "family": "junctions of wurtzite nitrides and oxides", "design": {"substrate": "Al0.1875Ga0.8125N", "face": "0001", "first": "AlN", "second": "In0.125Al0.875N"}, "junction": "AlN/In₀.₁₂₅Al₀.₈₇₅N on Al₀.₁₈₇₅Ga₀.₈₁₂₅N(0001)", "substrate": "Al0.1875Ga0.8125N", "face": "0001", "method": "VASP. Each layer is strained to the substrate's lattice and relaxed in r²SCAN+rVV10. Its band edges are HSE06's, plus the shift that spin–orbit coupling gives the valence edge in r²SCAN. A superlattice of the two, relaxed in r²SCAN, lines them up. An alloy's conduction edge is the centre of its lowest unfolded valley.", "check_against_measurements": {"summary": "Against ten measured wurtzite junctions, all with GaN or ZnO as one side, changes in the barrier for holes were worse than predicting none. That comes from ScAlN on GaN, which missed a second-hand value (Jin et al., 2020, as quoted by Lonergan et al., 2026) by 0.79 eV. Our DFT code gives the same barrier within 0.01, and the cause is unchecked. Scandium was left out of these rules after that was seen. The other nine missed by 0.07 on average, where their measured barriers average only 0.11 and none is over 0.25, so they miss the bar too. Of four barriers for electrons, two came out at about half the measured value, and one at over twice it. Larger barriers are unchecked, and the gaps weren't scored.", "properties": {"barrier for electrons": {"bar": "missed, with only four measured junctions against the six needed, which were 0.18 eV off on barriers that average 0.33", "least_change_taken_as_resolved": "0.35 eV"}, "barrier for holes": {"bar": "missed, with an error in a change of 0.25 eV, or 0.09 without one junction with scandium, where predicting no change has 0.17 and the bar is half of that", "least_change_taken_as_resolved": "0.35 eV"}}, "failed": {"barrier for holes, counting one junction with scandium, which was then left out of the family": "an error in a change of 0.25 eV, against a bar of 0.09 and 0.17 for predicting no change"}}, "limits": "The atoms are at rest and the interfaces abrupt. Each layer is taken as coherent and uniform, whether or not it could be grown so. This method's gaps are mostly too small, by up to about 0.3 eV in cubic III–V compounds, 0.5 in cubic II–VI ones and 0.9 in ZnO, so it can close a narrow gap that is really open. On this polar face the layers' polarisation gives them fields. The barriers are the steps at the interfaces, without those. An alloy's small cell can split its top valence bands without any strain, which lifts its valence edge. The small cell also mixes the valleys, so the conduction edge can lie 0.3 eV above the cell's lowest level, and is then uncertain by about 0.1. The line-up is the mean over two cuts of the alloy's cell, of which the first is shown.", "definition": "A barrier is the step in energy that a carrier meets in passing from the first layer into the second, as the mean of the superlattice's two interfaces. For electrons it is the second layer's conduction edge less the first's, and for holes the first layer's valence edge less the second's.", "barriers_eV": {"HSE06": {"electrons": -0.774, "holes": -0.031}, "HSE06 with spin–orbit coupling": {"electrons": -0.774, "holes": -0.031}}, "alignment_as_calculated": "of type I, with both carriers in the second layer, though its smaller barrier is near enough to zero for the method's error to change the type", "fields_along_0001_in_the_superlattices_layers_MV_per_cm": [3.5, -2.3], "first_layer": {"material": "AlN", "cell": "four atoms", "unstrained_a_by_Vegards_law_A": 3.102, "mean_strain_in_plane_percent": 2.1, "strain_along_growth_axis_percent": -1.25, "mean_tensile_stress_in_plane_GPa": 9.5, "mean_bond_lengths_A": {"Al–N": 1.908}, "band_gap_eV": {"HSE06": 5.183, "HSE06 with spin–orbit coupling": 5.183}, "HSE06_valleys_above_conduction_edge_eV": {"Γ": [-0.0], "U": [0.97, 0.97, 0.97], "K": [1.15], "M": [1.55, 1.55, 1.55]}, "r2SCAN_splitting_of_top_two_valence_bands_eV": 0.478, "structure_before_relaxing": {"cell_A": [[3.167, 0.0, 0.0], [-1.584, 2.743, 0.0], [0.0, 0.0, 4.909]], "symbols": ["Al", "N", "Al", "N"], "positions_A": [[-0.0, 1.828, 1.227], [-0.0, 1.828, 3.068], [1.584, 0.914, 3.681], [1.584, 0.914, 0.614]]}, "structure_after_relaxing": {"cell_A": [[3.167, 0.0, 0.0], [-1.584, 2.743, 0.0], [0.0, 0.0, 4.908]], "symbols": ["Al", "N", "Al", "N"], "positions_A": [[0.0, 1.828, 1.196], [-0.0, 1.828, 3.098], [1.584, 0.914, 3.65], [1.584, 0.914, 0.644]]}}, "second_layer": {"material": "In0.125Al0.875N", "cell": "one special quasirandom structure of 32 atoms", "unstrained_a_by_Vegards_law_A": 3.157, "mean_strain_in_plane_percent": 0.32, "strain_along_growth_axis_percent": -0.06, "mean_tensile_stress_in_plane_GPa": 1.5, "mean_bond_lengths_A": {"Al–N": 1.905, "In–N": 2.095}, "band_gap_eV": {"HSE06": 4.377, "HSE06 with spin–orbit coupling": 4.377}, "HSE06_valleys_above_conduction_edge_eV": {"Γ": [0.0], "U": [1.43, 1.45, 1.43], "K": [1.75], "M": [2.25, 2.25, 2.25]}, "r2SCAN_splitting_of_top_two_valence_bands_by_strain_and_the_cells_low_symmetry_eV": 0.111, "structure_before_relaxing": {"cell_A": [[6.334, 0.0, 0.0], [-3.167, 5.485, 0.0], [0.0, 0.0, 10.107]], "symbols": ["In", "N", "Al", "N", "Al", "N", "Al", "N", "Al", "N", "In", "N", "Al", "N", "Al", "N", "Al", "N", "Al", "N", "Al", "N", "Al", "N", "Al", "N", "Al", "N", "Al", "N", "Al", "N"], "positions_A": [[-0.0, 1.828, 1.263], [-0.0, 1.828, 3.158], [1.584, 0.914, 3.79], [1.584, 0.914, 0.632], [-0.0, 1.828, 6.317], [-0.0, 1.828, 8.212], [1.584, 0.914, 8.843], [1.584, 0.914, 5.685], [-1.584, 4.571, 1.263], [-1.584, 4.571, 3.158], [-0.0, 3.657, 3.79], [-0.0, 3.657, 0.632], [-1.584, 4.571, 6.317], [-1.584, 4.571, 8.212], [-0.0, 3.657, 8.843], [-0.0, 3.657, 5.685], [3.167, 1.828, 1.263], [3.167, 1.828, 3.158], [4.75, 0.914, 3.79], [4.75, 0.914, 0.632], [3.167, 1.828, 6.317], [3.167, 1.828, 8.212], [4.75, 0.914, 8.843], [4.75, 0.914, 5.685], [1.584, 4.571, 1.263], [1.584, 4.571, 3.158], [3.167, 3.657, 3.79], [3.167, 3.657, 0.632], [1.584, 4.571, 6.317], [1.584, 4.571, 8.212], [3.167, 3.657, 8.843], [3.167, 3.657, 5.685]]}, "structure_after_relaxing": {"cell_A": [[6.334, 0.0, 0.0], [-3.167, 5.485, 0.0], [0.0, 0.0, 10.12]], "symbols": ["In", "N", "Al", "N", "Al", "N", "Al", "N", "Al", "N", "In", "N", "Al", "N", "Al", "N", "Al", "N", "Al", "N", "Al", "N", "Al", "N", "Al", "N", "Al", "N", "Al", "N", "Al", "N"], "positions_A": [[-0.0, 1.815, 1.226], [-0.0, 1.692, 3.34], [1.592, 0.899, 3.824], [1.721, 0.853, 0.554], [-0.0, 1.797, 6.357], [-0.0, 1.811, 8.272], [1.608, 0.907, 8.802], [1.594, 0.894, 5.742], [-1.59, 4.59, 1.189], [-1.708, 4.657, 3.09], [0.0, 3.705, 3.835], [0.0, 3.803, 0.574], [-1.607, 4.568, 6.366], [-1.609, 4.569, 8.25], [0.0, 3.675, 8.788], [0.0, 3.654, 5.958], [3.167, 1.817, 1.235], [3.167, 1.826, 3.186], [4.742, 0.899, 3.824], [4.613, 0.853, 0.554], [3.167, 1.831, 6.303], [3.167, 1.841, 8.198], [4.726, 0.907, 8.802], [4.74, 0.894, 5.742], [1.59, 4.59, 1.189], [1.708, 4.657, 3.09], [3.167, 3.676, 3.751], [3.167, 3.644, 0.629], [1.607, 4.568, 6.366], [1.609, 4.569, 8.25], [3.167, 3.646, 8.84], [3.167, 3.659, 5.686]]}}, "superlattice_before_relaxing": {"cell_A": [[6.334, 0.0, 0.0], [-3.167, 5.485, 0.0], [0.0, 0.0, 29.905]], "symbols": ["Al", "N", "Al", "N", "Al", "N", "Al", "N", "Al", "N", "Al", "N", "Al", "N", "Al", "N", "Al", "N", "Al", "N", "Al", "N", "Al", "N", "Al", "N", "Al", "N", "Al", "N", "Al", "N", "Al", "N", "Al", "N", "Al", "N", "Al", "N", "Al", "N", "Al", "N", "Al", "N", "Al", "N", "In", "N", "Al", "N", "Al", "N", "Al", "N", "Al", "N", "In", "N", "Al", "N", "Al", "N", "Al", "N", "Al", "N", "Al", "N", "Al", "N", "Al", "N", "Al", "N", "Al", "N", "Al", "N", "In", "N", "Al", "N", "Al", "N", "In", "N", "Al", "N", "Al", "N", "Al", "N", "Al", "N"], "positions_A": [[-0.0, 1.828, 1.196], [-0.0, 1.828, 3.098], [1.584, 0.914, 3.65], [1.584, 0.914, 0.644], [-0.0, 1.828, 6.104], [-0.0, 1.828, 8.006], [1.584, 0.914, 8.558], [1.584, 0.914, 5.552], [-0.0, 1.828, 11.012], [-0.0, 1.828, 12.914], [1.584, 0.914, 13.466], [1.584, 0.914, 10.46], [-1.584, 4.571, 1.196], [-1.584, 4.571, 3.098], [-0.0, 3.657, 3.65], [-0.0, 3.657, 0.644], [-1.584, 4.571, 6.104], [-1.584, 4.571, 8.006], [-0.0, 3.657, 8.558], [-0.0, 3.657, 5.552], [-1.584, 4.571, 11.012], [-1.584, 4.571, 12.914], [-0.0, 3.657, 13.466], [-0.0, 3.657, 10.46], [3.167, 1.828, 1.196], [3.167, 1.828, 3.098], [4.75, 0.914, 3.65], [4.75, 0.914, 0.644], [3.167, 1.828, 6.104], [3.167, 1.828, 8.006], [4.75, 0.914, 8.558], [4.75, 0.914, 5.552], [3.167, 1.828, 11.012], [3.167, 1.828, 12.914], [4.75, 0.914, 13.466], [4.75, 0.914, 10.46], [1.584, 4.571, 1.196], [1.584, 4.571, 3.098], [3.167, 3.657, 3.65], [3.167, 3.657, 0.644], [1.584, 4.571, 6.104], [1.584, 4.571, 8.006], [3.167, 3.657, 8.558], [3.167, 3.657, 5.552], [1.584, 4.571, 11.012], [1.584, 4.571, 12.914], [3.167, 3.657, 13.466], [3.167, 3.657, 10.46], [-0.0, 1.815, 15.95], [-0.0, 1.692, 18.064], [1.592, 0.899, 18.548], [1.721, 0.853, 15.278], [0.0, 1.797, 21.081], [-0.0, 1.811, 22.996], [1.608, 0.907, 23.526], [1.594, 0.894, 20.466], [-1.59, 4.59, 15.913], [-1.708, 4.657, 17.813], [-0.0, 3.705, 18.559], [-0.0, 3.803, 15.298], [-1.607, 4.568, 21.09], [-1.609, 4.569, 22.974], [-0.0, 3.675, 23.512], [-0.0, 3.654, 20.682], [3.167, 1.817, 15.959], [3.167, 1.826, 17.91], [4.742, 0.899, 18.548], [4.613, 0.853, 15.278], [3.167, 1.831, 21.027], [3.167, 1.841, 22.922], [4.726, 0.907, 23.526], [4.74, 0.894, 20.466], [1.59, 4.59, 15.913], [1.708, 4.657, 17.813], [3.167, 3.676, 18.475], [3.167, 3.644, 15.353], [1.607, 4.568, 21.09], [1.609, 4.569, 22.974], [3.167, 3.646, 23.564], [3.167, 3.659, 20.41], [-0.0, 1.815, 26.07], [-0.0, 1.692, 28.184], [1.592, 0.899, 28.668], [1.721, 0.853, 25.398], [-1.59, 4.59, 26.033], [-1.708, 4.657, 27.934], [-0.0, 3.705, 28.679], [-0.0, 3.803, 25.418], [3.167, 1.817, 26.079], [3.167, 1.826, 28.03], [4.742, 0.899, 28.668], [4.613, 0.853, 25.398], [1.59, 4.59, 26.033], [1.708, 4.657, 27.934], [3.167, 3.676, 28.595], [3.167, 3.644, 25.474]]}, "superlattice_after_relaxing": {"cell_A": [[6.334, 0.0, 0.0], [-3.167, 5.485, 0.0], [0.0, 0.0, 29.905]], "symbols": ["Al", "N", "Al", "N", "Al", "N", "Al", "N", "Al", "N", "Al", "N", "Al", "N", "Al", "N", "Al", "N", "Al", "N", "Al", "N", "Al", "N", "Al", "N", "Al", "N", "Al", "N", "Al", "N", "Al", "N", "Al", "N", "Al", "N", "Al", "N", "Al", "N", "Al", "N", "Al", "N", "Al", "N", "In", "N", "Al", "N", "Al", "N", "Al", "N", "Al", "N", "In", "N", "Al", "N", "Al", "N", "Al", "N", "Al", "N", "Al", "N", "Al", "N", "Al", "N", "Al", "N", "Al", "N", "Al", "N", "In", "N", "Al", "N", "Al", "N", "In", "N", "Al", "N", "Al", "N", "Al", "N", "Al", "N"], "positions_A": [[-0.0, 1.793, 1.213], [-0.0, 1.802, 3.11], [1.584, 0.91, 3.673], [1.598, 0.892, 0.627], [-0.0, 1.827, 6.11], [-0.0, 1.828, 8.002], [1.58, 0.913, 8.562], [1.587, 0.912, 5.562], [-0.0, 1.832, 11.025], [0.0, 1.837, 12.933], [1.609, 0.912, 13.439], [1.579, 0.916, 10.456], [-1.603, 4.569, 1.245], [-1.602, 4.57, 3.129], [-0.0, 3.646, 3.638], [-0.0, 3.653, 0.842], [-1.578, 4.566, 6.11], [-1.58, 4.57, 8.003], [-0.0, 3.654, 8.562], [-0.0, 3.651, 5.543], [-1.587, 4.569, 11.002], [-1.591, 4.57, 12.891], [-0.0, 3.687, 13.462], [-0.0, 3.656, 10.455], [3.167, 1.824, 1.192], [3.167, 1.827, 3.095], [4.75, 0.91, 3.673], [4.736, 0.892, 0.627], [3.167, 1.822, 6.125], [3.167, 1.825, 8.014], [4.754, 0.913, 8.562], [4.747, 0.912, 5.562], [3.167, 1.837, 10.991], [3.167, 1.844, 12.873], [4.725, 0.912, 13.439], [4.755, 0.916, 10.456], [1.603, 4.569, 1.245], [1.602, 4.57, 3.129], [3.167, 3.648, 3.688], [3.167, 3.655, 0.588], [1.578, 4.566, 6.11], [1.58, 4.57, 8.003], [3.167, 3.658, 8.551], [3.167, 3.648, 5.573], [1.587, 4.569, 11.002], [1.591, 4.57, 12.891], [3.167, 3.655, 13.465], [3.167, 3.661, 10.438], [0.0, 1.816, 15.974], [0.0, 1.696, 18.089], [1.592, 0.905, 18.56], [1.719, 0.855, 15.312], [0.0, 1.8, 21.074], [0.0, 1.814, 22.99], [1.609, 0.909, 23.506], [1.595, 0.897, 20.475], [-1.594, 4.596, 15.943], [-1.712, 4.662, 17.841], [-0.0, 3.71, 18.564], [-0.0, 3.811, 15.355], [-1.607, 4.57, 21.086], [-1.609, 4.572, 22.967], [0.0, 3.678, 23.49], [0.0, 3.657, 20.689], [3.167, 1.823, 15.976], [3.167, 1.831, 17.93], [4.742, 0.905, 18.56], [4.615, 0.855, 15.312], [3.167, 1.834, 21.024], [3.167, 1.844, 22.916], [4.725, 0.909, 23.506], [4.739, 0.897, 20.475], [1.594, 4.596, 15.943], [1.712, 4.662, 17.841], [3.167, 3.679, 18.49], [3.167, 3.653, 15.382], [1.607, 4.57, 21.086], [1.609, 4.572, 22.967], [3.167, 3.648, 23.545], [3.167, 3.661, 20.421], [0.0, 1.816, 26.031], [0.0, 1.692, 28.149], [1.593, 0.9, 28.619], [1.722, 0.855, 25.377], [-1.591, 4.591, 25.999], [-1.712, 4.657, 27.899], [-0.0, 3.707, 28.623], [-0.0, 3.806, 25.397], [3.167, 1.82, 26.046], [3.167, 1.828, 27.994], [4.741, 0.9, 28.619], [4.612, 0.855, 25.377], [1.591, 4.591, 25.999], [1.712, 4.657, 27.899], [3.167, 3.675, 28.554], [3.167, 3.645, 25.452]]}, "run_times": ["r²SCAN+rVV10 relaxation of a strained layer in VASP, 2 runs (4 to 32 atoms): 86 to 1,262 s each on 16 vCPUs (AMD EPYC).", "r²SCAN and HSE06 levels of a strained layer in VASP, 2 runs (4 to 32 atoms): 81 to 1,047 s each on 16 vCPUs (AMD EPYC).", "r²SCAN levels of a strained layer, without and with spin–orbit coupling, in VASP, 2 runs (4 to 32 atoms): 53 to 623 s each on 16 vCPUs (AMD EPYC, Intel Xeon).", "r²SCAN relaxation of the superlattice in VASP, 2 runs (96 atoms): 651 to 1,738 s each on 60 vCPUs (AMD EPYC, Intel Xeon)."]}